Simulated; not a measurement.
{"material": "amorphous SiO₂/largely crystalline HfO₂ with an oxide layer of 75% La and 25% Ga", "family": "dipole layers between amorphous silica and largely crystalline hafnia", "design": {"dopant": "La", "codopant": "Ga", "share": 25}, "added_cations_1e14_per_cm2": {"Ga": 1.81, "La": 5.44}, "method": "Learned potentials made this structure. NEP89 quenched the two films, and PET-MAD relaxed them, and then, with every mass set to 25 u, melted the middle of the stack at 5000 K, held it at 3200 K for 4.5 ps, cooled it to 1400 K in 9 ps and then to 100 K, and relaxed it. r²SCAN at 500 eV (PAW, Γ point, dipole correction) then relaxed it for up to 12 steps, towards 0.12 eV/Å. Atoms tagged 0 stayed where the potentials put them, and those tagged 2 moved as one body. The undoped stacks' and crystalline oxides' values were calculated beforehand in the DFT code, with the same PAW files. A threshold shift is the vacuum step of a blank, which is the same stack with a layer of HfO₂, less this stack's.", "check_against_measurements": "This method missed its check: for six elements, differences between mean shifts were 0.32 V off, where 0.25 was allowed and predicting no change gives 0.44. That supports a large change's direction, and not its size. The other quantities are unchecked. No measured shift was compared for Ga.", "limits": "There is no silicon channel, gate metal or fixed charge, and the layer was put at the interface by hand. The potentials have no explicit long-range electrostatics. PET-MAD's energies favour large dipoles more than r²SCAN's do, so it probably exaggerates differences between layers. The slab's free faces can set its gap. The melt's height is fixed by an assumed volume for each oxide, which the added thickness mostly repeats.", "note": "This is one small glass. Its step scatters from glass to glass by 0.6 to 1.2 V, depending on the layer, so only the mean of many is a prediction. A state's shares are as the DFT code divides it among the atoms, and another division would give other shares.", "zero_of_the_shifts": "The blank only adds HfO₂ to HfO₂, which should shift nothing, yet its vacuum step lies 0.26 ± 0.05 V from that of the stack with no layer, for an unknown cause. So the zero of these shifts is unsure by about that much, and those from the blank were mostly more negative than the measured ones.", "threshold_shift_of_all_cells_V": {"mean": -0.557, "standard_error": 0.062, "cells": 128, "mean_from_the_stack_with_no_layer": -0.292}, "r2SCAN": {"vacuum_step_hafnia_less_silica_eV": -0.628, "slab_gap_eV": 4.247, "highest_filled_state_shares": {"O": 0.94, "Si": 0.0, "Hf": 0.03, "La": 0.03, "Ga": 0.0}, "lowest_empty_state_shares": {"O": 0.05, "Si": 0.01, "Hf": 0.0, "La": 0.94, "Ga": 0.0}, "threshold_shift_V": -1.267, "largest_force_left_eV_per_angstrom": 0.085, "dopants": {"Ga": {"effective_coordination_number": 3.89, "oxygen_bond_angstrom": 1.862, "share_of_its_oxygens_on_Si": 0.75, "share_of_its_oxygens_on_Hf": 0.12}, "La": {"effective_coordination_number": 5.63, "oxygen_bond_angstrom": 2.433, "share_of_its_oxygens_on_Si": 0.64, "share_of_its_oxygens_on_Hf": 0.4}}, "Si_O_Si_bridges": 39, "oxygens_on_one_Si": 18, "O_O_bonds": 0}, "structure_from_the_learned_potentials": {"cell_angstrom": [10.5, 10.5, 29.0], "elements": "O O O O Si Si O Si Si Si Si O O Si O O O O Si O O O Si O O O Si Si O Si Si Si Si O O O O Si O O O Si O Si O O O O Si O O O O O O Si Si O Si O O O O O Si O O O O Si O O Hf O O O O O O O O O O O O O O Hf O Hf O Hf O O Hf O O O O O Hf Hf O Hf O O O O O Hf O Hf Hf Hf O Hf O Hf O Hf O O O O O O Hf Hf Hf O Hf O O O Hf Hf Hf O O O O Hf Hf O O La Ga Ga O O La La O O La O O O O La O O O La", "tags": "11100110101111110100100100100100010101110111101110000011010011101010010111211112112221122211221212112121222222211222121212121112221211212112111211111111111111111111", "positions_angstrom": [[6.724, 5.803, 10.676], [2.743, 4.579, 14.349], [1.191, 9.466, 16.63], [1.158, 9.436, 7.131], [10.282, 9.322, 7.937], [8.192, 8.436, 12.292], [2.738, 6.036, 16.771], [3.871, 9.848, 6.445], [0.884, 0.086, 10.628], [7.702, 5.45, 6.397], [3.808, 0.172, 9.336], [4.273, 6.654, 13.524], [5.368, 4.686, 14.728], [3.026, 1.464, 14.038], [4.754, 9.177, 12.825], [9.164, 5.282, 11.709], [6.388, 6.367, 6.197], [0.782, 6.283, 10.346], [8.786, 3.986, 8.79], [4.925, 8.612, 6.275], [10.304, 4.316, 9.069], [4.45, 1.598, 8.767], [5.206, 7.167, 6.958], [10.448, 0.746, 14.294], [5.641, 7.363, 8.523], [8.546, 9.056, 5.357], [4.155, 5.075, 13.667], [4.771, 2.083, 7.253], [7.656, 3.997, 5.662], [1.169, 4.845, 9.715], [1.164, 9.407, 5.519], [3.706, 4.853, 7.853], [9.131, 0.048, 5.76], [4.738, 5.025, 9.151], [3.899, 6.18, 6.918], [7.953, 3.586, 10.11], [9.299, 10.493, 7.39], [7.718, 4.674, 11.329], [6.929, 8.725, 11.312], [7.838, 7.521, 13.564], [9.624, 7.906, 7.477], [10.261, 9.943, 13.36], [1.712, 3.793, 10.816], [5.308, 8.832, 11.384], [2.429, 0.323, 10.154], [0.422, 7.996, 5.111], [0.847, 9.799, 12.056], [4.675, 7.417, 10.797], [5.46, 6.366, 9.814], [3.931, 3.467, 7.022], [6.352, 2.299, 7.121], [4.395, 0.877, 6.21], [0.125, 0.099, 5.054], [2.744, 9.601, 5.26], [3.116, 0.816, 18.341], [1.155, 2.71, 11.909], [9.46, 7.758, 5.841], [0.314, 3.417, 13.062], [7.792, 2.586, 6.468], [8.871, 6.288, 5.621], [9.444, 7.792, 11.458], [4.925, 10.104, 10.357], [2.329, 1.968, 15.468], [8.246, 1.367, 5.478], [3.689, 7.307, 16.956], [8.867, 2.793, 7.679], [3.798, 8.256, 15.687], [2.251, 5.004, 8.552], [7.91, 5.144, 8.002], [10.309, 6.448, 11.651], [3.472, 9.816, 8.033], [0.092, 9.719, 9.495], [1.784, 2.477, 18.855], [0.327, 7.286, 18.068], [1.422, 9.463, 23.944], [7.51, 6.082, 16.292], [3.005, 7.976, 18.322], [2.508, 2.013, 12.562], [5.775, 4.221, 18.148], [6.664, 5.964, 23.946], [0.341, 9.399, 19.854], [8.347, 4.243, 18.279], [1.736, 7.712, 22.127], [9.48, 9.468, 23.894], [9.476, 5.972, 23.901], [8.429, 0.813, 18.232], [0.631, 4.13, 18.308], [5.517, 0.715, 23.515], [4.267, 4.222, 21.934], [8.109, 5.968, 22.424], [3.078, 5.939, 20.142], [4.454, 7.687, 19.836], [4.267, 0.715, 21.929], [6.992, 4.217, 22.131], [7.071, 5.883, 18.36], [6.991, 0.716, 22.13], [5.65, 6.036, 19.945], [4.223, 5.975, 23.892], [6.88, 2.742, 16.36], [0.602, 0.934, 18.297], [5.521, 4.216, 23.518], [4.566, 0.669, 19.759], [6.991, 7.717, 22.133], [4.535, 4.207, 19.812], [1.74, 0.715, 22.126], [9.519, 0.716, 21.94], [9.478, 2.466, 23.895], [6.666, 9.467, 23.946], [1.737, 4.219, 22.121], [2.855, 9.464, 22.41], [4.224, 9.467, 23.884], [9.692, 0.743, 19.832], [1.786, 9.705, 18.519], [0.274, 0.714, 23.521], [9.518, 4.219, 21.941], [5.516, 7.716, 23.519], [8.755, 9.907, 12.749], [0.275, 4.215, 23.522], [8.315, 5.927, 20.23], [0.272, 7.713, 23.525], [7.398, 9.102, 16.353], [1.421, 5.961, 23.945], [5.646, 9.267, 19.581], [1.421, 2.468, 23.938], [0.853, 6.338, 12.882], [3.148, 2.445, 20.35], [7.105, 2.479, 18.411], [2.857, 5.966, 22.413], [8.107, 9.466, 22.423], [4.224, 2.467, 23.883], [9.679, 4.224, 19.852], [6.665, 2.466, 23.942], [5.874, 0.78, 18.13], [3.181, 3.942, 18.297], [8.109, 2.466, 22.421], [9.65, 7.636, 19.802], [2.856, 2.468, 22.408], [5.643, 2.468, 19.957], [8.349, 2.465, 20.23], [9.519, 7.713, 21.94], [0.342, 5.932, 20.157], [1.693, 5.814, 18.558], [7.234, 9.676, 18.246], [4.266, 7.715, 21.931], [0.156, 8.641, 14.225], [5.244, 2.489, 11.895], [1.259, 0.362, 15.521], [0.922, 4.85, 14.07], [5.2, 7.077, 17.596], [10.095, 5.302, 15.232], [7.943, 4.178, 15.003], [4.49, 3.241, 16.267], [0.346, 1.578, 11.016], [8.357, 9.545, 20.217], [6.058, 7.723, 15.022], [4.584, 1.882, 14.033], [0.369, 2.497, 20.27], [4.332, 4.329, 12.234], [3.163, 9.508, 20.288], [2.599, 8.196, 13.546], [7.127, 3.798, 12.538], [2.623, 10.411, 14.19], [8.156, 7.705, 18.392], [9.556, 7.549, 16.041]]}, "structure_after_r2SCAN": {"cell_angstrom": [10.5, 10.5, 29.0], "elements": "O O O O Si Si O Si Si Si Si O O Si O O O O Si O O O Si O O O Si Si O Si Si Si Si O O O O Si O O O Si O Si O O O O Si O O O O O O Si Si O Si O O O O O Si O O O O Si O O Hf O O O O O O O O O O O O O O Hf O Hf O Hf O O Hf O O O O O Hf Hf O Hf O O O O O Hf O Hf Hf Hf O Hf O Hf O Hf O O O O O O Hf Hf Hf O Hf O O O Hf Hf Hf O O O O Hf Hf O O La Ga Ga O O La La O O La O O O O La O O O La", "tags": "11100110101111110100100100100100010101110111101110000011010011101010010111211112112221122211221212112121222222211222121212121112221211212112111211111111111111111111", "positions_angstrom": [[6.652, 5.803, 10.706], [2.572, 4.548, 14.194], [0.797, 9.396, 16.482], [1.158, 9.436, 7.131], [10.282, 9.322, 7.937], [8.082, 8.464, 12.216], [2.52, 5.881, 16.694], [3.871, 9.848, 6.445], [0.808, 0.184, 10.579], [7.702, 5.45, 6.397], [3.752, 0.208, 9.326], [3.933, 6.646, 13.199], [5.15, 4.889, 14.58], [2.749, 1.521, 14.076], [4.707, 9.151, 12.82], [9.086, 5.311, 11.658], [6.388, 6.367, 6.197], [0.697, 6.339, 10.282], [8.786, 3.986, 8.79], [4.925, 8.612, 6.275], [10.306, 4.328, 9.019], [4.45, 1.598, 8.767], [5.206, 7.167, 6.958], [10.202, 0.782, 14.247], [5.641, 7.363, 8.523], [8.546, 9.056, 5.357], [3.95, 5.084, 13.449], [4.771, 2.083, 7.253], [7.656, 3.997, 5.662], [1.141, 4.893, 9.696], [1.164, 9.407, 5.519], [3.706, 4.853, 7.853], [9.131, 0.048, 5.76], [4.741, 5.026, 9.125], [3.899, 6.18, 6.918], [7.937, 3.59, 10.099], [9.299, 10.493, 7.39], [7.653, 4.659, 11.318], [6.825, 8.698, 11.217], [7.72, 7.595, 13.517], [9.624, 7.906, 7.477], [10.078, 10.014, 13.266], [1.622, 3.874, 10.85], [5.212, 8.818, 11.352], [2.353, 0.415, 10.1], [0.422, 7.996, 5.111], [0.73, 9.923, 12.018], [4.58, 7.428, 10.728], [5.42, 6.366, 9.806], [3.931, 3.467, 7.022], [6.352, 2.299, 7.121], [4.395, 0.877, 6.21], [0.125, 0.099, 5.054], [2.744, 9.601, 5.26], [2.653, 0.651, 18.221], [1.003, 2.768, 11.878], [9.46, 7.758, 5.841], [0.118, 3.445, 13.015], [7.792, 2.586, 6.468], [8.871, 6.288, 5.621], [9.339, 7.828, 11.388], [4.812, 10.127, 10.393], [1.979, 2.045, 15.462], [8.246, 1.367, 5.478], [3.419, 7.209, 16.826], [8.867, 2.793, 7.679], [3.494, 8.103, 15.517], [2.251, 5.004, 8.552], [7.91, 5.144, 8.002], [10.203, 6.485, 11.579], [3.472, 9.816, 8.033], [0.066, 9.737, 9.484], [1.351, 2.341, 18.706], [0.095, 7.348, 18.008], [0.946, 9.362, 23.805], [7.25, 6.036, 16.192], [2.729, 7.935, 18.131], [2.285, 1.999, 12.571], [5.375, 4.177, 18.063], [6.189, 5.863, 23.808], [-0.114, 9.323, 19.796], [7.95, 4.139, 18.1], [1.261, 7.611, 21.988], [9.004, 9.366, 23.755], [9.0, 5.871, 23.762], [7.992, 0.717, 18.081], [0.215, 4.024, 18.159], [5.041, 0.614, 23.376], [3.791, 4.121, 21.795], [7.633, 5.867, 22.286], [2.632, 5.863, 19.998], [4.044, 7.601, 19.74], [3.791, 0.614, 21.79], [6.516, 4.116, 21.992], [6.704, 5.822, 18.242], [6.516, 0.615, 21.992], [5.218, 5.959, 19.829], [3.747, 5.874, 23.753], [6.458, 2.721, 16.244], [0.159, 0.785, 18.169], [5.045, 4.115, 23.379], [4.105, 0.558, 19.613], [6.515, 7.616, 21.994], [4.114, 4.119, 19.701], [1.264, 0.614, 21.988], [9.043, 0.615, 21.802], [9.003, 2.365, 23.756], [6.19, 9.366, 23.808], [1.261, 4.118, 21.982], [2.379, 9.363, 22.272], [3.748, 9.366, 23.745], [9.234, 0.646, 19.696], [1.321, 9.516, 18.414], [-0.202, 0.613, 23.383], [9.042, 4.118, 21.803], [5.04, 7.615, 23.38], [8.599, 9.978, 12.595], [-0.201, 4.114, 23.383], [7.882, 5.816, 20.085], [-0.204, 7.612, 23.386], [7.043, 9.01, 16.234], [0.945, 5.86, 23.806], [5.214, 9.17, 19.477], [0.946, 2.367, 23.799], [0.728, 6.371, 12.824], [2.684, 2.322, 20.215], [6.64, 2.369, 18.257], [2.381, 5.865, 22.274], [7.631, 9.365, 22.284], [3.748, 2.366, 23.744], [9.241, 4.103, 19.698], [6.19, 2.365, 23.803], [5.44, 0.659, 18.011], [2.754, 3.834, 18.209], [7.633, 2.365, 22.282], [9.266, 7.55, 19.692], [2.38, 2.367, 22.27], [5.174, 2.367, 19.802], [7.888, 2.379, 20.083], [9.043, 7.612, 21.802], [-0.094, 5.813, 19.982], [1.295, 5.695, 18.422], [6.805, 9.575, 18.121], [3.79, 7.614, 21.792], [-0.077, 8.668, 14.07], [5.244, 2.344, 12.086], [0.98, 0.381, 15.51], [0.729, 4.884, 14.004], [4.937, 6.986, 17.42], [9.936, 5.378, 15.188], [7.77, 4.129, 15.081], [4.048, 3.537, 16.14], [0.226, 1.669, 10.909], [7.894, 9.466, 20.079], [5.775, 7.612, 14.829], [4.304, 1.95, 14.13], [-0.076, 2.388, 20.111], [4.255, 4.203, 12.124], [2.694, 9.377, 20.16], [2.372, 8.266, 13.409], [7.081, 3.797, 12.549], [2.413, 10.456, 14.252], [7.825, 7.627, 18.272], [9.254, 7.619, 15.895]]}, "run_times": ["melt and quench of 2 cells with the learned potential PET-MAD, 64 runs (164 atoms): 2,234 to 7,259 s each on 4 vCPUs (AMD EPYC, Intel Xeon).", "r²SCAN relaxation, 128 runs (164 atoms): 120 to 1,363 s each on 16 vCPUs (AMD EPYC, Intel Xeon).", "HSE06 single point, 4 runs (164 atoms): 431 to 812 s each on 16 vCPUs (AMD EPYC, Intel Xeon)."]}